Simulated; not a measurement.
{"formula": "SrLaTa2O3N3", "space_group": "P1", "property": "Seebeck coefficient against doping and temperature", "of": {"carriers": "holes"}, "method": {"name": "Boltzmann equation at a constant relaxation time, on r²SCAN's bands with spin–orbit coupling", "program": "The DFT code and BoltzTraP2 26.3.1", "known_error": "In our only tests with gaps over 1 eV in r²SCAN, on three oxides and TiCoSb, whose gaps reach 2.2 eV, it fell short of all 14 measured coefficients, typically by a third. Our checks add no k-points between the lines that a note describes, so a value can occasionally be off by several times what they show, above all where many bands cross near an edge, as in a supercell."}, "notes": ["Each mass is that of one parabolic band with as many holes and the same conductivity or Seebeck coefficient.", "While one sign of carrier conducts, the coefficient depends on how the relaxation time changes with energy, and not on its length. The second set of values has scattering in proportion to the density of states, which in doped crystals missed measurements by more, nearly always falling short, and sometimes had the wrong sign.", "The highest power factor is sought among the dopings of 10¹⁷ to 10²¹ per cm³ that give the coefficient the carriers' own sign, and leave the Fermi level within 0.5 eV of the gap.", "Doping only moves the Fermi level in the static crystal's bands, which is crude at 10²¹ per cm³. Phonon drag and polarons are left out, and whether the crystal can be so doped or so heated isn't calculated.", "The remaining notes are on the crystal's structure and ground state.", "The gap in r²SCAN is typically 20 to 30% too narrow, by our tests."], "caution": "Some of these results are doubtful; see the notes after them.", "values": {"net_doping_per_cm3": [1e+18, 1e+19, 1e+20, 1e+21], "seebeck_coefficient_microvolt_per_K": {"300 K": [638, 440, 245, 74], "600 K": [709, 511, 313, 121], "900 K": [734, 544, 346, 149]}, "seebeck_coefficient_with_scattering_by_density_of_states_microvolt_per_K": {"300 K": [603, 406, 216, 67], "600 K": [686, 488, 291, 107], "900 K": [691, 524, 326, 131]}, "seebeck_coefficient_by_axis_microvolt_per_K": {"best conducting": {"300 K": [635, 437, 241, 71], "600 K": [704, 506, 308, 117], "900 K": [735, 540, 342, 145]}, "second": {"300 K": [651, 453, 257, 82], "600 K": [721, 522, 324, 130], "900 K": [744, 554, 355, 155]}, "third": {"300 K": [null, null, null, null], "600 K": [null, null, null, null], "900 K": [null, null, null, null]}}, "conductivity_over_relaxation_time_1e18_per_ohm_m_s": {"300 K": [0.019, 0.19, 1.9, 18], "600 K": [0.018, 0.18, 1.8, 17], "900 K": [0.017, 0.17, 1.7, 16]}, "conductivity_over_relaxation_time_by_axis_1e18_per_ohm_m_s": {"best conducting": {"300 K": [0.037, 0.37, 3.6, 34], "600 K": [0.034, 0.34, 3.4, 32], "900 K": [0.032, 0.32, 3.1, 29]}, "second": {"300 K": [0.018, 0.18, 1.8, 20], "600 K": [0.019, 0.19, 1.9, 20], "900 K": [0.019, 0.19, 1.9, 19]}, "third": {"300 K": [null, null, null, null], "600 K": [null, null, null, null], "900 K": [null, null, null, null]}}, "undoped_seebeck_coefficient_microvolt_per_K": {"900 K": -325}, "undoped_seebeck_coefficient_with_scattering_by_density_of_states_microvolt_per_K": {"900 K": -658}, "undoped_seebeck_coefficient_by_axis_microvolt_per_K": {"best conducting": {"900 K": -373}, "second": {"900 K": -870}, "third": {"900 K": 638}}, "undoped_conductivity_over_relaxation_time_1e18_per_ohm_m_s": {"900 K": 0.0025}, "undoped_conductivity_over_relaxation_time_by_axis_1e18_per_ohm_m_s": {"best conducting": {"900 K": 0.004}, "second": {"900 K": 0.0021}, "third": {"900 K": 0.0014}}, "undoped_carriers_of_each_sign_per_cm3": {"900 K": 4.5e+16}, "fermi_level_below_the_valence_band_top_eV": {"300 K": [-0.13, -0.07, 0.0, 0.12], "600 K": [-0.31, -0.19, -0.06, 0.1], "900 K": [-0.5, -0.32, -0.14, 0.08]}, "conductivity_mass_in_electron_masses": {"300 K": [1.5, 1.5, 1.5, 1.6], "600 K": [1.6, 1.6, 1.6, 1.6], "900 K": [1.6, 1.6, 1.7, 1.7]}, "seebeck_mass_in_electron_masses": {"300 K": [3.1, 3.1, 3.0, 2.6], "600 K": [2.7, 2.7, 2.6, 2.3], "900 K": [2.3, 2.3, 2.3, 2.0]}, "highest_power_factor_over_relaxation_time_1e10_W_per_m_K2_s": {"300 K": 14, "600 K": 28, "900 K": 37}, "doping_at_that_power_factor_per_cm3": {"300 K": 3e+20, "600 K": 6e+20, "900 K": 7e+20}, "seebeck_coefficient_at_that_power_factor_microvolt_per_K": {"300 K": 150, "600 K": 168, "900 K": 178}, "gap_of_these_bands_eV": 1.37}, "structure": {"cell": {"a": 5.646, "b": 5.652, "c": 8.292, "alpha": 89.95, "beta": 89.92, "gamma": 89.09}, "sites": [["Sr", "1a", 0, 0, 0], ["Sr", "1a", 0.5019, 0.5237, 0.4972], ["La", "1a", 0.505, 0.4974, 0.9989], ["La", "1a", 1.0023, 0.0331, 0.5009], ["Ta", "1a", 0.0063, 0.5191, 0.755], ["Ta", "1a", 0.4925, 0, 0.7563], ["Ta", "1a", 0.505, 0.0224, 0.2557], ["Ta", "1a", 0.9945, 0.5061, 0.2555], ["O", "1a", 0.1999, 0.2154, 0.7583], ["O", "1a", 0.214, 0.2238, 0.2126], ["O", "1a", 0.2932, 0.7127, 0.2142], ["O", "1a", 0.7055, 0.2941, 0.7195], ["O", "1a", 0.786, 0.8013, 0.7069], ["O", "1a", 0.7949, 0.8043, 0.2647], ["N", "1a", 0.0307, 0.4905, 0.4858], ["N", "1a", 0.2871, 0.7149, 0.7561], ["N", "1a", 0.4413, 0.0126, 0.4845], ["N", "1a", 0.53, 0.0046, 0.9855], ["N", "1a", 0.7158, 0.2934, 0.2516], ["N", "1a", 0.9438, 0.5239, 0.985]], "relaxed_in": "r²SCAN", "starting_structure": "a calculated one from the Materials Project"}, "ground_state": {"method": "r²SCAN", "program": "dft", "energy_above_hull_meV_per_atom": 44, "magnetic_order": "none"}, "notes_on_the_results": {"notes": ["The bands have a gap of 1.37 eV, against a gap of 1.42 eV without spin–orbit coupling. r²SCAN puts empty f bands too low and filled ones too high, so these results would be unreliable if the narrow f bands of La lay near a band edge, which this calculation doesn't tell.", "Within 0.3 eV of their top, the valence bands have maxima at a point near k = (0.15, −0.17, 0.04) (2 valleys). Here k is in the reciprocal axes of the conventional cell. Valleys with a barrier of under 15 meV between them count as one. Where two bands cross, the interpolation can make the crossing look like a valley.", "The sums count the calculated bands' states within 1.2 eV of the band edges, with BoltzTraP2's limit on the Fermi function's argument (fd._FD_XMAX) set to 60. For the second set, our script finds the mean squared velocity at each energy in bins of 0.005 meV, on up to eight randomly shifted k-meshes.", "BoltzTraP2 interpolated the bands from 1,646 k-points that symmetry leaves distinct, and misses further points near the edges by about 1 meV. The crystal's lattice planes lie up to 8.3 Å apart, so each k-point near a band edge was put on a line of 12 across the zone, at right angles to those planes. As a check, the sums were repeated with lines of half as many, and with a Fourier series that is smoother from one line to the next, each time with other random shifts. That changes the given tables of Seebeck coefficients and conductivities by 4% or less, with a coefficient's size taken as at least 86 μV/K and at most 500. Any that it changes by over 5%, or doesn't give, is null, as is an axis's coefficient wherever its conductivity is. So is any mass or power factor that rests on one, or itself changes by over 10%, or whose best doping isn't settled.", "At 900 K and light doping, the undoped crystal's own electrons and holes shrink the second set's values. Those values then hang on the gap.", "The undoped values hang on the gap, and the coefficient above all on the assumption that electrons and holes have the same relaxation time. At 900 K they hold only for a perfect crystal, since a real one's defects can outnumber so few carriers. At 300 and 600 K so few carriers cross the gap that they aren't given.", "The values without an axis are for grains of all orientations side by side. In so low a symmetry the axes are the conductivity's principal ones, which are found anew at each doping and temperature. It can conduct under 5% as well along the third as it does at best, so the coefficient there is of little use, and a few carriers of the other sign can set it."]}, "run_times": {"this_property": ["r²SCAN+SOC single point with band energies, 5 runs (20 atoms, 36 k-points): from 98 s (bands at 76 k-points) to 3.3 min (bands at 130 k-points) on 16 vCPUs (Intel Xeon), summing to 13 min.", "r²SCAN+SOC single point with band energies, 5 runs (20 atoms, 36 k-points, bands at 210 k-points): 3.8 to 7.6 min each on 16 vCPUs (Intel Xeon), summing to 28 min.", "BoltzTraP2, band interpolation and Boltzmann transport, 3 runs (20 atoms, 22 bands): from 36 s (1,073 irreducible k-points) to 43 s (1,646 irreducible k-points) on 4 vCPUs, summing to 1.9 min.", "BoltzTraP2, band interpolation and search for valleys (20 atoms, 22 bands, 602 irreducible k-points): 7 s on 4 vCPUs (Intel Xeon).", "Together these used 11 vCPU-hours."]}}